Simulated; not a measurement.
{"material": "amorphous SiO₂/largely crystalline HfO₂ with an oxide layer of 50% Ga and 50% Nb", "family": "dipole layers between amorphous silica and largely crystalline hafnia", "design": {"dopant": "Ga", "codopant": "Nb", "share": 50}, "added_cations_1e14_per_cm2": {"Ga": 3.63, "Nb": 3.63}, "method": "Learned potentials made this structure. NEP89 quenched the two films, and PET-MAD relaxed them, and then, with every mass set to 25 u, melted the middle of the stack at 5000 K, held it at 3200 K for 4.5 ps, cooled it to 1400 K in 9 ps and then to 100 K, and relaxed it. r²SCAN at 500 eV (PAW, Γ point, dipole correction) then relaxed it for up to 12 steps, towards 0.12 eV/Å. Atoms tagged 0 stayed where the potentials put them, and those tagged 2 moved as one body. The undoped stacks' and crystalline oxides' values were calculated beforehand in the DFT code, with the same PAW files. A threshold shift is the vacuum step of a blank, which is the same stack with a layer of HfO₂, less this stack's.", "check_against_measurements": "This method missed its check: for six elements, differences between mean shifts were 0.32 V off, where 0.25 was allowed and predicting no change gives 0.44. That supports a large change's direction, and not its size. The other quantities are unchecked. No measured shift was compared for Ga. No measured shift was compared for Nb.", "limits": "There is no silicon channel, gate metal or fixed charge, and the layer was put at the interface by hand. The potentials have no explicit long-range electrostatics. PET-MAD's energies favour large dipoles more than r²SCAN's do, so it probably exaggerates differences between layers. The slab's free faces can set its gap. The melt's height is fixed by an assumed volume for each oxide, which the added thickness mostly repeats.", "note": "This is one small glass. Its step scatters from glass to glass by 0.6 to 1.2 V, depending on the layer, so only the mean of many is a prediction. A state's shares are as the DFT code divides it among the atoms, and another division would give other shares.", "zero_of_the_shifts": "The blank only adds HfO₂ to HfO₂, which should shift nothing, yet its vacuum step lies 0.26 ± 0.05 V from that of the stack with no layer, for an unknown cause. So the zero of these shifts is unsure by about that much, and those from the blank were mostly more negative than the measured ones. This layer's mean shift is negative from the blank and positive from the stack with no layer, so the calculation doesn't show which way it moves a threshold.", "threshold_shift_of_all_cells_V": {"mean": -0.053, "standard_error": 0.07, "cells": 127, "mean_from_the_stack_with_no_layer": 0.209}, "r2SCAN": {"vacuum_step_hafnia_less_silica_eV": -0.627, "slab_gap_eV": 3.268, "highest_filled_state_shares": {"Si": 0.0, "O": 0.95, "Hf": 0.05, "Ga": 0.0, "Nb": 0.0}, "lowest_empty_state_shares": {"Si": 0.01, "O": 0.32, "Hf": 0.03, "Ga": 0.04, "Nb": 0.6}, "threshold_shift_V": 0.231, "largest_force_left_eV_per_angstrom": 0.11, "dopants": {"Ga": {"effective_coordination_number": 4.35, "oxygen_bond_angstrom": 1.89, "share_of_its_oxygens_on_Si": 0.64, "share_of_its_oxygens_on_Hf": 0.21}, "Nb": {"effective_coordination_number": 5.17, "oxygen_bond_angstrom": 1.963, "share_of_its_oxygens_on_Si": 0.32, "share_of_its_oxygens_on_Hf": 0.53}}, "Si_O_Si_bridges": 39, "oxygens_on_one_Si": 18, "O_O_bonds": 0}, "structure_from_the_learned_potentials": {"cell_angstrom": [10.5, 10.5, 30.0], "elements": "Si O O Si Si Si Si O O Si Si O Si O O O O O O Si O O Si O O O O Si O Si O Si O O O O O O Si O O O Si O Si O Si Si O Si O Si Si O O Si O O O O O O O Si O Si O O O O O O O O O O Hf O O O O O O Hf Hf O Hf Hf Hf Hf O Hf O O Hf Hf Hf O O O O O O Hf Hf O O O O O O O Hf O O Hf O O O O O Hf O Hf O O O O O O O Hf O Hf O Hf Hf O O O Hf O Hf Hf O O O O O Ga O O O O O Nb Nb O Nb O Nb O O O Ga Ga Ga O", "tags": "111001111100101010001101100110101000101010111000011100101001101101110101111211211211111112111211211121221121112122111221211122121221121121112211111111111111111111111111", "positions_angstrom": [[0.681, 3.01, 13.754], [4.545, 5.17, 10.3], [2.72, 8.242, 11.237], [3.596, 3.694, 6.545], [5.059, 10.08, 8.365], [9.166, 3.712, 11.855], [7.209, 5.738, 13.116], [5.077, 7.864, 11.163], [0.837, 7.073, 13.193], [9.117, 9.575, 10.808], [6.963, 6.134, 8.132], [6.933, 4.547, 8.423], [7.793, 5.724, 15.808], [4.485, 0.013, 5.155], [8.185, 4.54, 12.792], [4.47, 0.942, 7.669], [4.249, 1.728, 12.938], [0.477, 1.61, 7.812], [4.698, 9.013, 7.217], [1.615, 8.083, 7.004], [1.801, 2.33, 12.812], [10.263, 5.865, 9.243], [4.222, 6.594, 6.498], [0.456, 2.428, 15.261], [8.27, 3.344, 10.589], [10.227, 4.294, 7.154], [6.672, 10.283, 8.532], [3.744, 9.529, 11.264], [3.016, 1.612, 15.458], [5.058, 1.201, 6.152], [5.924, 3.19, 17.315], [3.952, 9.093, 5.754], [9.771, 10.452, 9.595], [4.401, 7.62, 5.217], [2.312, 8.982, 5.795], [0.42, 6.954, 6.932], [7.276, 6.758, 11.906], [8.428, 6.353, 7.43], [4.379, 3.682, 9.703], [5.656, 6.439, 7.24], [5.662, 9.973, 15.27], [4.059, 3.789, 8.093], [3.019, 1.838, 11.864], [2.711, 0.344, 11.307], [7.239, 3.246, 9.349], [4.502, 2.638, 5.701], [7.608, 0.792, 7.633], [0.862, 3.185, 7.629], [8.03, 2.126, 8.504], [6.661, 7.758, 10.807], [9.802, 2.691, 12.935], [0.824, 4.946, 10.045], [9.959, 5.845, 7.671], [2.048, 3.235, 6.529], [7.531, 9.122, 10.798], [10.395, 0.1, 8.066], [6.894, 7.103, 9.377], [1.39, 3.783, 9.056], [3.802, 5.15, 5.897], [4.434, 9.837, 9.808], [9.993, 8.241, 10.909], [8.996, 0.065, 7.204], [1.106, 4.566, 13.944], [1.829, 5.99, 13.803], [0.916, 9.347, 7.805], [9.165, 0.011, 13.741], [5.77, 2.823, 9.87], [4.377, 9.726, 12.803], [6.688, 1.162, 6.317], [1.873, 6.017, 10.671], [2.917, 7.122, 7.413], [5.81, 5.119, 13.664], [3.639, 10.122, 20.662], [0.199, 5.79, 19.801], [3.697, 5.229, 19.892], [6.876, 0.225, 24.845], [7.349, 2.388, 15.635], [0.424, 9.094, 16.469], [8.806, 6.001, 23.205], [6.193, 5.878, 16.144], [8.635, 9.078, 14.444], [10.07, 3.961, 22.464], [8.25, 1.981, 17.328], [7.144, 3.216, 18.914], [10.019, 2.91, 17.835], [9.098, 10.499, 12.144], [3.175, 1.057, 19.204], [5.507, 6.283, 20.216], [0.246, 2.337, 21.323], [5.404, 5.801, 23.715], [8.672, 4.459, 18.382], [5.738, 2.334, 21.781], [0.882, 4.268, 17.44], [3.717, 9.393, 23.673], [3.016, 8.366, 19.743], [10.46, 5.89, 21.895], [7.743, 7.579, 22.499], [3.965, 2.204, 20.709], [5.511, 7.606, 13.961], [1.386, 0.884, 20.245], [6.788, 4.803, 24.689], [8.953, 6.488, 16.697], [0.508, 7.502, 22.969], [5.636, 9.844, 23.655], [1.861, 5.097, 18.874], [6.668, 8.376, 20.936], [7.55, 2.668, 22.755], [6.358, 6.062, 21.99], [4.567, 0.271, 17.739], [3.781, 7.46, 21.361], [2.128, 2.464, 22.59], [9.18, 7.357, 20.98], [2.88, 0.536, 22.418], [6.202, 7.872, 23.825], [9.378, 8.412, 18.282], [8.955, 6.487, 18.885], [9.536, 2.501, 19.743], [6.522, 0.257, 22.038], [4.762, 4.088, 22.692], [6.694, 1.593, 20.013], [3.65, 6.533, 24.217], [3.034, 4.016, 21.629], [2.227, 7.053, 18.211], [0.262, 9.822, 18.771], [8.685, 9.259, 23.116], [10.029, 0.793, 22.56], [1.044, 8.616, 20.264], [9.041, 2.388, 24.794], [2.316, 9.722, 18.212], [1.977, 5.627, 22.182], [4.597, 1.279, 23.241], [7.35, 10.124, 20.266], [6.115, 4.119, 20.306], [8.318, 0.917, 23.676], [1.541, 3.613, 20.255], [10.338, 9.254, 21.912], [8.442, 4.044, 23.89], [7.032, 6.394, 19.035], [9.345, 10.159, 20.261], [0.418, 1.041, 17.592], [2.6, 7.66, 22.973], [1.595, 9.591, 22.721], [1.202, 0.586, 15.718], [2.362, 8.133, 16.459], [8.156, 4.176, 15.572], [0.01, 4.416, 11.314], [2.769, 9.735, 15.173], [8.188, 1.103, 14.43], [3.323, 2.855, 10.646], [1.015, 7.591, 11.473], [2.353, 6.548, 15.269], [7.189, 8.402, 16.447], [3.165, 2.732, 18.024], [6.94, 9.854, 18.4], [3.345, 5.997, 13.11], [4.71, 6.229, 14.902], [4.26, 0.382, 14.322], [7.923, 6.535, 14.381], [4.194, 2.88, 16.448], [0.209, 0.051, 14.148], [5.548, 9.196, 17.394], [3.873, 4.496, 15.729], [5.432, 1.949, 15.177], [4.84, 8.08, 18.845], [6.851, 8.605, 14.637], [3.745, 6.476, 11.267], [9.105, 8.395, 16.375], [4.361, 7.796, 16.314]]}, "structure_after_r2SCAN": {"cell_angstrom": [10.5, 10.5, 30.0], "elements": "Si O O Si Si Si Si O O Si Si O Si O O O O O O Si O O Si O O O O Si O Si O Si O O O O O O Si O O O Si O Si O Si Si O Si O Si Si O O Si O O O O O O O Si O Si O O O O O O O O O O Hf O O O O O O Hf Hf O Hf Hf Hf Hf O Hf O O Hf Hf Hf O O O O O O Hf Hf O O O O O O O Hf O O Hf O O O O O Hf O Hf O O O O O O O Hf O Hf O Hf Hf O O O Hf O Hf Hf O O O O O Ga O O O O O Nb Nb O Nb O Nb O O O Ga Ga Ga O", "tags": "111001111100101010001101100110101000101010111000011100101001101101110101111211211211111112111211211121221121112122111221211122121221121121112211111111111111111111111111", "positions_angstrom": [[0.92, 3.082, 13.81], [4.645, 5.218, 10.231], [2.892, 8.281, 11.356], [3.596, 3.694, 6.545], [5.059, 10.08, 8.365], [9.356, 3.72, 11.841], [7.452, 5.751, 13.082], [5.242, 7.885, 11.201], [1.099, 7.083, 13.247], [9.265, 9.569, 10.833], [6.963, 6.134, 8.132], [6.933, 4.547, 8.423], [8.183, 5.77, 15.754], [4.485, 0.013, 5.155], [8.339, 4.476, 12.795], [4.47, 0.942, 7.669], [4.535, 1.809, 12.945], [0.477, 1.61, 7.812], [4.698, 9.013, 7.217], [1.615, 8.083, 7.004], [2.075, 2.381, 12.936], [10.297, 5.882, 9.238], [4.222, 6.594, 6.498], [0.72, 2.46, 15.323], [8.438, 3.374, 10.558], [10.227, 4.294, 7.154], [6.672, 10.283, 8.532], [3.933, 9.553, 11.334], [3.437, 1.678, 15.503], [5.058, 1.201, 6.152], [6.45, 3.147, 17.316], [3.952, 9.093, 5.754], [9.833, 10.464, 9.603], [4.401, 7.62, 5.217], [2.312, 8.982, 5.795], [0.42, 6.954, 6.932], [7.48, 6.707, 11.822], [8.428, 6.353, 7.43], [4.459, 3.713, 9.691], [5.656, 6.439, 7.24], [6.123, 10.03, 15.219], [4.059, 3.789, 8.093], [3.25, 1.896, 11.934], [2.924, 0.385, 11.444], [7.316, 3.271, 9.373], [4.502, 2.638, 5.701], [7.608, 0.792, 7.633], [0.862, 3.185, 7.629], [8.03, 2.126, 8.504], [6.808, 7.761, 10.804], [10.066, 2.748, 12.943], [0.912, 5.008, 10.016], [9.959, 5.845, 7.671], [2.048, 3.235, 6.529], [7.688, 9.119, 10.828], [10.395, 0.1, 8.066], [6.938, 7.145, 9.346], [1.39, 3.783, 9.056], [3.802, 5.15, 5.897], [4.474, 9.822, 9.814], [10.171, 8.257, 10.944], [8.996, 0.065, 7.204], [1.376, 4.622, 14.036], [2.136, 6.025, 13.827], [0.916, 9.347, 7.805], [9.54, 0.013, 13.734], [5.85, 2.855, 9.911], [4.726, 9.793, 12.786], [6.688, 1.162, 6.317], [1.988, 6.088, 10.596], [2.917, 7.122, 7.413], [6.055, 5.152, 13.657], [4.212, 10.072, 20.592], [0.839, 5.726, 19.75], [4.319, 5.17, 19.862], [7.501, 0.157, 24.801], [7.78, 2.419, 15.62], [0.902, 9.162, 16.415], [9.431, 5.933, 23.161], [6.592, 5.933, 16.115], [9.073, 9.072, 14.453], [10.695, 3.893, 22.42], [8.793, 1.974, 17.241], [7.777, 3.152, 18.882], [10.595, 2.905, 17.656], [9.311, 10.504, 12.155], [3.73, 1.039, 19.168], [6.123, 6.21, 20.18], [0.82, 2.284, 21.234], [6.029, 5.734, 23.671], [9.279, 4.432, 18.31], [6.36, 2.279, 21.744], [1.464, 4.278, 17.363], [4.341, 9.325, 23.629], [3.595, 8.3, 19.691], [11.084, 5.819, 21.85], [8.368, 7.512, 22.455], [4.585, 2.123, 20.67], [5.878, 7.648, 13.968], [1.945, 0.82, 20.182], [7.413, 4.735, 24.645], [9.393, 6.506, 16.6], [1.133, 7.434, 22.925], [6.261, 9.776, 23.611], [2.494, 5.013, 18.809], [7.283, 8.324, 20.901], [8.175, 2.6, 22.712], [6.974, 6.005, 21.944], [5.088, 0.332, 17.705], [4.381, 7.415, 21.306], [2.753, 2.396, 22.546], [9.792, 7.271, 20.929], [3.505, 0.468, 22.374], [6.827, 7.804, 23.781], [9.946, 8.372, 18.234], [9.575, 6.429, 18.833], [10.139, 2.464, 19.629], [7.146, 0.189, 21.994], [5.387, 4.02, 22.648], [7.343, 1.552, 19.997], [4.274, 6.465, 24.173], [3.642, 3.942, 21.602], [2.806, 6.999, 18.17], [0.829, 9.816, 18.742], [9.31, 9.191, 23.072], [10.654, 0.725, 22.516], [1.625, 8.583, 20.202], [9.666, 2.32, 24.75], [2.882, 9.65, 18.165], [2.602, 5.559, 22.139], [5.221, 1.211, 23.198], [7.945, 10.062, 20.218], [6.76, 4.077, 20.262], [8.943, 0.849, 23.632], [2.152, 3.552, 20.228], [10.963, 9.194, 21.881], [9.067, 3.976, 23.846], [7.66, 6.369, 19.013], [9.929, 10.102, 20.228], [1.051, 1.047, 17.569], [3.224, 7.592, 22.929], [2.22, 9.523, 22.677], [1.633, 0.605, 15.634], [2.838, 8.177, 16.471], [8.547, 4.218, 15.531], [0.169, 4.496, 11.336], [3.214, 9.793, 15.124], [8.572, 1.086, 14.444], [3.424, 2.907, 10.684], [1.189, 7.608, 11.525], [2.781, 6.61, 15.24], [7.638, 8.41, 16.421], [3.696, 2.798, 18.083], [7.481, 9.892, 18.344], [3.598, 5.969, 13.061], [5.059, 6.269, 14.899], [4.675, 0.44, 14.306], [8.251, 6.549, 14.294], [4.674, 2.914, 16.477], [0.599, 0.115, 14.062], [6.061, 9.224, 17.376], [4.313, 4.57, 15.868], [5.852, 2.024, 15.126], [5.434, 8.064, 18.803], [7.262, 8.621, 14.615], [3.901, 6.514, 11.245], [9.573, 8.405, 16.349], [4.802, 7.876, 16.311]]}, "run_times": ["melt and quench of 2 cells with the learned potential PET-MAD, 64 runs (168 atoms): 3,096 to 5,842 s each on 4 vCPUs (AMD EPYC, Intel Xeon).", "r²SCAN relaxation, 127 runs (168 atoms): 116 to 860 s each on 16 vCPUs (AMD EPYC, Intel Xeon).", "HSE06 single point, 4 runs (168 atoms): 423 to 811 s each on 16 vCPUs (AMD EPYC, Intel Xeon)."]}